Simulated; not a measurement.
{"step": "Rh(CH2CHCHCH2)(Cp)* → Rh(Cp)* + CH2CHCHCH2*", "covered_by": "(Cp)*, 3 in the cell, or 1.9 a nm²", "abbreviations": {"Cp": "cyclopentadienyl, C5H5"}, "face": "Rh(111)", "about": "Part of a network of reactions for the thermal atomic layer deposition of Rh on itself. The slab was cut from the crystal at rev-vdW-DF2's lattice (a = 3.811 Å), and is 6.6 Å thick, with its lowest 50% of atoms held. In rev-vdW-DF2's tests of this slab with Cl, CO and an adatom, a finer k-mesh than the energies' moved an energy of adsorption by up to 0.01 eV (0.6%), a wider cell (where the site was the same) by 0.04 eV (2.1%), and more held layers by 0.06 eV (3.0%), where the percentages are of those energies' mean size. The clean slab has no moment in rev-vdW-DF2, but r²SCAN+rVV10 has a magnetic state that is 3 meV an atom lower, which isn't used.", "method": "Plane-wave PAW DFT in our DFT code. rev-vdW-DF2 made the structures and vibrations, from starts that learned potentials proposed, and r²SCAN+rVV10, optB88-vdW and RPBE are single points on those structures. optB88-vdW is close kin to rev-vdW-DF2, so their agreement shows little. RPBE has no dispersion, so it binds large fragments too weakly, to the slab and to each other. A star marks what is adsorbed. Energies are electronic, with no zero-point energy unless they say so. PET-MAD ran with D3 dispersion. The slab is Rh100, with its lowest 50 atoms held, in a cell of 1.57 nm² by 25 Å, with a dipole correction. Its k-mesh is 2×2 shifted for structures and 3×3 for energies, which are extrapolated from a Gaussian smearing of 0.2 eV. Each energy had a search for lower electronic states. rev-vdW-DF2's also tested for a magnet, and the other methods have spin only where it found one. In a bond or a structure the slab's atoms are marked (s) and the layer's (l), and z is from the slab's highest atom under the layer alone. Atoms count as bonded within 1.22 times the sum of their covalent radii plus 0.1 Å, and hollows of different stacking aren't told apart. Wavenumbers are with the slab held still, so by the reduced mass the stretch of a bond to one of its atoms is too low, by up to about half where that atom is much the lighter. The layer is held still too, so the stretch of a heavy atom's bond to one of its light atoms can be several times too low. The layer's copies are spectators, and whatever the equation names is added to them. Every structure has that same count, which stay whole on the slab but are arranged anew, and its energy is taken against the layer alone, as its own search arranged it, which needn't be the lowest way. What is added can squeeze the spectators into the rest of a small cell, which can cost more than on a wide face at this coverage. Only a metal atom that is added, bare or in a complex, may bond to spectators, and not if one of its ligands is their like. Any other bond to one counts as another species, and so as another step. Whether such a layer would form, or last at a process's temperature, isn't tested here. Each reactant and product is at its lowest found, in a cell of its own with the whole layer. But Rh(CH2CHCHCH2)(Cp)* was sought by landing the free molecule, so a lower form may lie behind a barrier. A path may pass through such a form, and the values still count from the given one.", "the_layer_alone_in_rev-vdW-DF2": {"copies_by_their_bonds": {"C to 1 Rh (×5)": 3}}, "search": "The learned potential PET-MAD began 32 scans, tried tops in 176 further arrangements of the spectators, and refined the lowest. DFT tried 2 of its lowest paths, and a lower one may exist. Moves between sites, of the spectators too, are taken to be faster than the step.", "known_errors": ["Against 15 barriers of small molecules on Ru, Rh, Ir and NiAl, derived from measurements (three are those of functionals that match molecular beams, one of them RPBE), the mean absolute error was 0.41 eV (46% of the mean size) in rev-vdW-DF2, 0.50 (55%) in r²SCAN+rVV10, 0.35 (39%) in optB88-vdW and 0.16 (18%) in RPBE. On average rev-vdW-DF2 put the 7 from the gas 0.56 eV (77%) too low, the 5 splittings on the surface 0.29 eV (31%) too low and the 3 recombinations 0.28 eV (22%) too high. In rev-vdW-DF2, 29 differences between them of over 0.2 eV (0.87 on average) were 58% off, and 86% had the right sign. So rev-vdW-DF2 missed our pass mark (0.2 eV and 25%, with differences under 50% off and 85% right in sign). RPBE met it. Trends between faces are barely tested. No measured case had a halogen, a precursor or a large ligand, or was on Mo or a silicide.", "In all 26 whole reactions that were checked against tabulated enthalpies (of metal halides, carbonyls and RuO₄), all four methods put the way from the gaseous precursor to the film too far uphill, by a mean 1.6 to 1.9 eV a molecule (47% to 57% of the mean size). Their spread doesn't show this error, and how it's shared among the steps is unknown.", "That check is of clean faces. Among spectators only two values were checked, water's binding among O on Ru and CO's barrier to burning among O on Rh (with 0.44 of a layer, against the measured 0.5), and the mean absolute error was 0.18 eV (20% of the mean size) in rev-vdW-DF2, 0.33 (37%) in r²SCAN+rVV10, 0.18 (21%) in optB88-vdW and 0.27 (30%) in RPBE. These are too few for a pass.", "A lower arrangement may exist. A fragment that is no step's reactant has seldom had such a start.", "Of 161 random states and tops on covered faces, a search twice as long from another seed found one lower by over 0.1 eV for 29 (18%), by 1.12 eV at most, and only a higher one for 25. It found one for 1 of the 2 that had none.", "In 14 random cases with no spin in the narrower cells, VASP's r²SCAN+rVV10 gave the saddles' heights over their two ends within 0.008 eV of this program's on average (1.0% of their mean size), and 0.04 eV at worst."], "outcome": "The top is a saddle that was converged on DFT's forces, with a negative curvature along its mode. DFT relaxations from its two sides gave the structures before and after it. Those could stop at 0.05 eV/Å, so either may be a shelf and no true minimum. It's the highest point of a path of several stages, not all of which DFT followed. The reactants are still whole on both sides of this saddle, so it only changes how they're bound. A further search went on from there towards the products, and its top lies 0.04 eV lower in rev-vdW-DF2.", "top_above_the_reactants_eV": {"covered": {"rev-vdW-DF2": 1.24, "r²SCAN+rVV10": 1.24, "optB88-vdW": 1.31, "RPBE": 1.51, "range": "0.27 eV, 20% of their mean size (0.07 eV without RPBE)"}, "clean": {"rev-vdW-DF2": 0.64, "r²SCAN+rVV10": 0.7, "optB88-vdW": 0.53, "RPBE": 0.57}}, "top_above_the_free_molecule_eV": {"covered": {"rev-vdW-DF2": -0.41, "r²SCAN+rVV10": -0.8, "optB88-vdW": -0.35, "RPBE": 2.91, "range": "3.71 eV, 332% of their mean size (0.45 eV without RPBE)", "signs": "differ, but only by RPBE's"}, "clean": {"rev-vdW-DF2": -2.2, "r²SCAN+rVV10": -2.59, "optB88-vdW": -2.27, "RPBE": 0.0}}, "rise_of_the_top_from_the_clean_face_eV": {"rev-vdW-DF2": 1.79, "r²SCAN+rVV10": 1.79, "optB88-vdW": 1.92, "RPBE": 2.91, "range": "1.12 eV, 53% of their mean size (0.13 eV without RPBE)", "signs": "agree"}, "entrance": "PET-MAD pressed the molecule through the layer onto the slab and lifted it off in several ways, and DFT relaxed only the highest point of the lowest one or two, with the height of its centre held and springs that keep its bonds from stretching far, which can raise it. A point whose layer then moved by over 0.8 Å is passed over, so the easiest way in may be lower. It lay 4.7 Å from the slab, and at -0.33 eV against the free molecule in rev-vdW-DF2. So no clear barrier over the gas was seen, but the potential may hide one further in.", "rates": {"about": "By transition-state theory, at kT/h over the highest in free energy of the top and the two sides, with no tunnelling, diffusion or count of equivalent paths. Where two fragments meet, a constant is per site, and is to be multiplied by both coverages. The adsorbate's atoms vibrate harmonically on a rigid slab, with imaginary modes and those under 50 cm⁻¹ raised to that, which understates the entropy of what is loosely bound. They leave out the layer's own vibrations and the entropy of its arrangements. The products apart have no energy here, so no rise to them is counted.", "°C": [200, 300, 400], "forward": {"rev-vdW-DF2_zero_point_change_to_the_top_eV": -0.08, "rev-vdW-DF2_prefactor_over_the_top_at_300_°C_per_s": "1.6e+12", "log10_rate_constant_per_s": {"rev-vdW-DF2": [-0.2, 2.0, 3.5], "r²SCAN+rVV10": [-0.3, 1.9, 3.5], "optB88-vdW": [-0.9, 1.4, 3.0], "RPBE": [-3.1, -0.4, 1.5], "range": [2.9, 2.4, 2.0], "range_without_RPBE": [0.7, 0.6, 0.5]}}, "from_the_gas": {"about": "Of an ideal gas that is trapped at every collision, and then either leaves or takes this step, on 15 sites a nm². It assumes a free way to where the path begins, which may be a ready hole in the layer, so the real chance may be orders of magnitude lower.", "collisions_per_site_and_s_at_10_Pa": [5400.0, 4900.0, 4500.0], "log10_chance_per_collision_if_the_way_in_is_free": {"rev-vdW-DF2": [-1.7, -2.5, -3.1], "r²SCAN+rVV10": [0.0, -0.1, -0.4], "optB88-vdW": [-2.4, -3.1, -3.6], "RPBE": [-37.1, -31.8, -27.9], "range": [37.1, 31.7, 27.5], "range_without_RPBE": [2.4, 3.0, 3.2]}}}, "in_rev-vdW-DF2": {"apart": {"Rh(CH2CHCHCH2)(Cp)*": "Rh to 4 Rh; C to 1 Rh (×4)"}, "along_the_path": {"before": {"eV_against_the_top_on_the_structures_mesh": -0.53, "parting_Rh1–C2_Å": 2.27, "bonded": "Rh to 3 Rh; C to 1 Rh (×2); C to 2 Rh; H to 1 Rh"}, "top": {"eV_against_the_top_on_the_structures_mesh": 0.0, "parting_Rh1–C2_Å": 2.09, "bonded": "Rh to 4 Rh; C to 1 Rh (×3); C to 2 Rh; H to 1 Rh"}, "after": {"eV_against_the_top_on_the_structures_mesh": -0.09, "parting_Rh1–C2_Å": 2.09, "bonded": "Rh to 4 Rh; C to 1 Rh (×4); C to 2 Rh; H to 1 Rh"}}, "at_the_top": {"bonds_to_the_slab_Å": {"Rh1–Rh(s)": [2.5, 2.69, 2.88, 3.03], "C5–Rh(s)": [2.25], "C12–Rh(s)": [2.15], "C18–Rh(s)": [2.22], "C20–Rh(s)": [2.21, 2.3], "H21–Rh(s)": [1.96]}, "own_bonds_Å": {"Rh1–C2": 2.09, "Rh1–C5": 2.53, "C2–C5": 1.48, "Rh1–C7": 2.45, "C5–C7": 1.44, "Rh1–C9": 2.15, "C7–C9": 1.44, "Rh1–C14": 2.13, "C12–C14": 1.49, "Rh1–C16": 2.1, "C14–C16": 1.45, "C16–C18": 1.47, "C12–C20": 1.48, "C18–C20": 1.45}, "bader_charge_e": -0.19, "bader_charges_e": {"Rh1": 0.37, "C2": -0.09, "C5": -0.1, "C7": -0.08, "C9": -0.1, "C12": -0.08, "C14": -0.07, "C16": -0.09, "C18": -0.09, "C20": -0.15}, "work_function_eV": {"the_layer_alone": 4.02, "with_it": 3.78}, "wavenumbers_cm-1": "68i 75 103 109 141 162 189 206 233 273 306 337 344 357 406 451 481 547 565 595 688 717 730 746 750 776 781 803 819 876 909 913 922 928 978 979 985 1016 1020 1027 1050 1108 1153 1187 1229 1278 1292 1304 1345 1368 1408 1438 2605 2899 2931 2973 2982 3056 3062 3065 3069 3083 3109", "to_the_nearest_spectators_Å": ["H6–H(l) 1.74", "H10–H(l) 2.11", "H21–H(l) 2.44"], "structure_Å": "Rh1 0.00 0.00 1.95; C2 -0.50 1.86 2.77; H3 0.03 2.71 2.33; H4 -0.38 1.82 3.86; C5 -1.89 1.64 2.30; H6 -2.56 2.50 2.15; C7 -2.33 0.32 2.62; H8 -3.30 -0.05 2.28; C9 -1.48 -0.52 3.42; H10 -1.78 -1.57 3.52; H11 -1.07 -0.09 4.34; C12 3.09 0.32 2.04; H13 3.93 0.87 2.48; C14 1.88 0.33 2.90; H15 1.78 1.11 3.66; C16 1.42 -1.02 3.11; H17 0.98 -1.41 4.03; C18 2.21 -1.89 2.22; H19 2.28 -2.97 2.38; C20 3.31 -1.11 1.71; H21 4.34 -1.57 1.76; Rh(s) 1.87 -1.47 0.07; Rh(s) 0.60 1.00 -0.27; Rh(s) -0.80 -1.42 -0.19; Rh(s) -2.05 0.94 0.16; Rh(s) 3.20 0.95 -0.02; Rh(s) 4.58 -1.42 -0.18; H(l) -4.18 1.98 2.51; H(l) -2.48 -3.21 2.38; H(l) 6.55 -2.42 2.35"}}, "notes": ["On the clean face, the reactants are still whole on both sides of the saddle, so it only changes how they're bound.", "The two faces' tops are bound in unlike ways, so their difference includes a change of path.", "In RPBE the reactant lies above the free molecule at this structure, so barriers and rates from that state mean little there."], "doubts": ["Some of these results are doubtful; see the notes after them."], "notes_on_the_results": {"doubts": ["Rh(CH2CHCHCH2)(Cp)* has a ring that lies on the surface, and holds its Rh by only one carbon, so it's well on the way to splitting.", "In rev-vdW-DF2 1 of 5 starts of Rh(CH2CHCHCH2)(Cp)* didn't stay as they were. The lowest of those became Rh(CH2CHCHCH2)* + (Cp)*, 0.58 eV below the given state, which may be short-lived.", "Rh(CH2CHCHCH2)(Cp)* on the clean face has a ring that lies on the slab, and holds its Rh by only one carbon, so it's well on the way to splitting.", "In rev-vdW-DF2 2 of 5 starts of Rh(CH2CHCHCH2)(Cp)* on the clean face didn't stay as they were. The lowest of those became Rh(CH2CHCHCH2)* + (Cp)*, 0.44 eV below the given state, which may be short-lived."]}, "run_times": ["a search for a fragment's layers with the learned potential PET-MAD (160 atoms): 1,438 s on 16 vCPUs (AMD EPYC).", "anneals by molecular dynamics, and relaxations with a learned potential, and not DFT (130 atoms): 100 s on one shared H100.", "relaxations with a learned potential, and not DFT (130 atoms): 1 s on one shared H100.", "rev-vdW-DF2 relaxation of a slab in our DFT code, 4 runs (130 atoms): 118 to 147 s each on 16 vCPUs (AMD EPYC).", "rev-vdW-DF2 single point on a slab in our DFT code, with a search for lower electronic states, 3 runs (130 to 151 atoms): 117 to 2,355 s each on 16 vCPUs (AMD EPYC, Intel Xeon).", "a search for a fragment's poses with the learned potential PET-MAD (121 atoms): 1,165 s on 16 vCPUs (AMD EPYC).", "a search for a step's saddles with the learned potential PET-MAD, 4 runs (121 to 151 atoms): 2,689 to 5,466 s each on 16 vCPUs (AMD EPYC).", "a search for a fragment's poses among spectators with the learned potential PET-MAD (151 atoms): 1,958 s on 16 vCPUs (AMD EPYC).", "rev-vdW-DF2 search for a saddle and its ends in our DFT code, with the learned potential PET-MAD choosing the steps, 3 runs (151 atoms): 2,873 to 3,138 s each on 16 vCPUs (AMD EPYC, Intel Xeon).", "r²SCAN+rVV10 single point on a slab in our DFT code, with a search for lower electronic states, 2 runs (130 to 151 atoms): 287 to 386 s each on 16 vCPUs (AMD EPYC).", "optB88-vdW single point on a slab in our DFT code, with a search for lower electronic states, 2 runs (130 to 151 atoms): 89 to 199 s each on 16 vCPUs (AMD EPYC, Intel Xeon).", "RPBE single point on a slab in our DFT code, with a search for lower electronic states, 2 runs (130 to 151 atoms): 79 to 128 s each on 16 vCPUs (AMD EPYC, Intel Xeon).", "rev-vdW-DF2 force constants of an adsorbate by finite differences in our DFT code, 4 runs (151 atoms): 1,263 to 2,370 s each on 16 vCPUs (AMD EPYC, Intel Xeon)."]}